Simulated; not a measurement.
{"formula": "YMgCu", "space_group": "Cmcm", "property": "relaxed structure and formation energy", "method": {"name": "r²SCAN", "program": "dft", "known_error": "On alloys and other crystals with few anions or none in our tests, it missed measured formation enthalpies by 0.05 eV per atom and volumes by 1.5% on average. Its competing phases and elements may have used any of our builds. Put on one zero, their energies agreed within 0.13 meV per atom in nine of ten, but about one magnetic run in fifty ended in another state."}, "notes": ["A learned potential took the relaxation's first steps, and DFT finished it. No distortion of lower symmetry was looked for, except any that an order of spins or orbitals brings, so the crystal may be unstable against one.", "The hull is built from a list of measured and predicted phases of these elements, in the same method. Most of those were relaxed by a learned potential and then loosely by DFT, which in a few left the potential's cell as it was.", "In our tests the cohesive energies of 22 transition metals missed by 0.4 eV per atom on average, and a compound carries its elements' errors in proportion.", "The states at the Fermi level are averaged over about 0.1 eV.", "The formation energy is relative to hcp Y (ferromagnetic in r²SCAN, unlike the real metal; the moments lower that metal by about 40 meV per Y atom), hcp Mg and fcc Cu."], "values": {"formation_energy_eV_per_atom": -0.182, "energy_above_hull_meV_per_atom": 22, "cohesive_energy_eV_per_atom": 3.42, "band_gap_eV": 0.0, "states_at_fermi_level_per_eV_per_atom": 0.66, "unenhanced_sommerfeld_coefficient_mJ_per_K2_per_mol_of_atoms": 1.56, "density_g_per_cm3": 4.61, "volume_Å3_per_atom": 21.21, "magnetic_order": "none", "dimensions_of_bonding": 3, "is_polar": false, "nearest_neighbours_Å": {"Mg–Mg": 2.86, "Mg–Cu": 2.87, "Y–Cu": 2.93}, "neighbours": {"Y": "5 Cu (1 at 2.93 and 4 at 3.00 Å) and 6 Mg at 3.30 Å", "Mg": "2 Mg at 2.86 Å, 4 Cu at 2.87 Å and 6 Y at 3.30 Å", "Cu": "4 Mg at 2.87 Å and 5 Y (1 at 2.93 and 4 at 3.00 Å)"}, "shortest_distances_of_other_pairs_Å": {"Cu–Cu": 3.51, "Y–Y": 3.81}, "lowest_mixture_of_other_formulas": [{"formula": "Y2MgCu2", "space_group": "P4/mbm", "share_of_atoms": 0.635, "formation_energy_eV_per_atom": -0.232, "structure_is_from": "the Materials Project"}, {"formula": "Y5Mg13Cu5", "space_group": "Cmcm", "share_of_atoms": 0.365, "formation_energy_eV_per_atom": -0.157, "structure_is_from": "the Materials Project"}], "energy_above_that_mixture_meV_per_atom": 22}, "structure": {"cell": {"a": 4.553, "b": 9.767, "c": 5.725}, "sites": [["Y", "4c", 0, 0.3044, 0.25], ["Mg", "4a", 0, 0, 0], ["Cu", "4c", 0, 0.604, 0.25]], "relaxed_in": "r²SCAN", "before_relaxation": {"source": "a calculated one from the Alexandria database", "space_group": "Cmcm", "cell": {"a": 4.536, "b": 9.814, "c": 5.783}, "sites": [["Y", "4c", 0, 0.3035, 0.25], ["Mg", "4a", 0, 0, 0], ["Cu", "4c", 0, 0.6053, 0.25]]}}, "notes_on_the_results": {"notes": ["Another structure of this formula, one from the Materials Project in space group P-62m, lies 21 meV per atom below the crystal. That structure has a formation energy of −0.203 eV per atom and 21.3 Å³ per atom, and is listed with 9 atoms in its primitive cell. On its own mesh of k-points, that structure's gap is zero in r²SCAN. The Materials Project or the COD lists a sample in that space group.", "No lower state came from starting with parallel or opposed spins."]}, "run_times": {"relaxation_and_ground_state": ["The learned potential PET-MAD, first guess at the structure, which DFT may not use (6 atoms): 9 s on 4 vCPUs (AMD EPYC).", "r²SCAN single point, 10 runs: from 7 s (6 atoms, 240 k-points, light settings) to 25 s (12 atoms, 120 k-points, spin-polarised, light settings) on 4 vCPUs (Intel Xeon), summing to 2.5 min.", "r²SCAN single point, 2 runs (12 atoms, 144 k-points, spin-polarised, light settings): 16 to 19 s each on 16 vCPUs (Intel Xeon).", "r²SCAN relaxation (6 atoms, 300 k-points, 6 steps): 24 s on 4 vCPUs (Intel Xeon).", "r²SCAN single point with band energies (6 atoms, 384 k-points, bands at 302 k-points): 5 s on 16 vCPUs (AMD EPYC).", "Together these used 23 vCPU-minutes."]}}